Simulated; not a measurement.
{"formula": "BaIr3Sn2", "space_group": "P6/mmm", "property": "electric field gradients and quadrupole couplings", "method": {"name": "r²SCAN", "program": "dft", "known_error": "These runs use's own PAW data, which differ from the ground state's."}, "notes": ["The gradients are for atoms at rest. Vzz is the tensor's principal value of largest size. A coupling is the size of eQVzz/h, for the isotope's tabulated quadrupole moment Q (Stone, IAEA, INDC(NDS)-0833, 2021).", "Spin–orbit coupling is left out, which can move the gradients at and beside Ir and Sn. In our tests it moved some heavy elements' by next to nothing, and Bi's in Bi₂Se₃ by over half."], "caution": "Some of these results are doubtful; see the notes after them.", "values": {"sites": {"Ba": {"Vzz_1e21_V_per_m2": 4.92, "asymmetry": 0.0, "isotope": "137Ba", "quadrupole_coupling_size_MHz": 28.1, "highest_NQR_line_MHz": 14.0}, "Ir": {"Vzz_1e21_V_per_m2": 4.56, "asymmetry": 0.04, "Vzz_axis": "along c", "isotope": "191Ir", "quadrupole_coupling_size_MHz": 90.0, "highest_NQR_line_MHz": 45.0}, "Sn": {"Vzz_1e21_V_per_m2": -14.4, "asymmetry": 0.0}}}, "structure": {"cell": {"a": 5.978, "c": 4.075}, "sites": [["Ba", "1a", 0, 0, 0], ["Ir", "3g", 0.5, 0, 0.5], ["Sn", "2c", "1/3", "2/3", 0]], "relaxed_in": "r²SCAN", "starting_structure": "a calculated one from the Alexandria database"}, "ground_state": {"method": "r²SCAN", "program": "dft", "energy_above_hull_meV_per_atom": 89, "magnetic_order": "none"}, "notes_on_the_results": {"notes": ["At Ir, a coarser mesh of k-points changes the gradient by 22%.", "By Löwdin's projections in the DFT code, Ir's d orbitals hold 8.22 electrons, and dxy + dx²−y² − (dxz + dyz)/2 − dz² is 0.00, with z along the axis of Vzz. These counts move charge from anions to cations, so they compare only between sites with like neighbours, and to about 0.03 electron. A positive imbalance makes Vzz more positive, but uneven p orbitals, which aren't counted, often outweigh it.", "The gradient at Ir is less sure than the known error says.", "At Ba and Sn, a coarser mesh of k-points may change the gradient by up to a quarter, or by 0.04 × 10²¹ V/m² where it is small."]}, "run_times": {"this_property": ["r²SCAN single point with electric field gradients (6 atoms, 3,920 k-points): 45 s on 4 vCPUs (Intel Xeon).", "r²SCAN single point with electric field gradients on a coarser k-mesh as a check (6 atoms, 1,936 k-points): 32 s on 4 vCPUs (Intel Xeon).", "r²SCAN single point (6 atoms, 972 k-points): 30 s on 4 vCPUs (Intel Xeon).", "Together these used 7.1 vCPU-minutes."]}}